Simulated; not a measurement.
{"series": "Mo on Mg's site in different crystals", "what_changes": "the host, in order of its band gap", "about": "These values are gathered from the members' own records, and the series may have further members that aren't given here. A pair of members is compared in the methods that have both. The methods disagree on it if two put it in opposite orders, each by more than any stated margin, and it's otherwise too close to tell if one is within that margin. Signs are counted likewise. A percentage is null where the mean size is within the margin. Agreement between methods doesn't show that they're right.", "quantities": [{"quantity": "the donor level, at which it stops being positive, in eV below the conduction-band bottom", "methods_and_checks": ["Each member is one guest atom in a supercell at one k-point, corrected for the cell's size, and usually by a larger cell in r²SCAN, which in narrow gaps has four. With VASP its structures were searched for in PBEsol and relaxed in r²SCAN, with rVV10 where that is named. The hybrids HSE06 and DD-RSH-CAM, in our DFT code, start mainly from those and from each other's, and r²SCAN's levels are set against HSE06's band edges, so the three aren't independent. Spin–orbit coupling is left out. Where an element has several sites, members may be on different ones. A value that isn't settled is left out, and the members' own records have further doubts. On 104 measured levels r²SCAN was 14% of the gap off on average, which passed our mark. It missed on 3d metals on a site and in Ge. On 105 measured levels HSE06 was 13% of the gap off on average, which passed our mark. It missed on 3d metals on a site, on interstitials and in Ge. On 98 measured levels DD-RSH-CAM was 16% of the gap off on average, which passed our mark. It missed on 3d metals on a site, on interstitials, in Ge, on single acceptors, on interstitial hydrogen and on 3d metals. The tests of the method as it's run here weren't blind: the calculation, and our rules for which values count, were refined after results on those cases had been seen, though nothing was fitted to them. In earlier blind tests against measurement, all three passed our mark on hydrogen and missed it on single donors, and r²SCAN passed it on 3d metals and missed it on single acceptors. A level in the gap is never negative, so the tally of signs says nothing here."], "members": [{"member": "MgZn7Se8 (F-43m)", "r²SCAN": 0.76, "HSE06": 0.9, "DD-RSH-CAM": 1.36}, {"member": "MgZn3Se4 (P-43m)", "r²SCAN": 0.86, "HSE06": 1.0, "DD-RSH-CAM": 1.47}, {"member": "Mg3CdTe4 (P-43m)", "r²SCAN+rVV10": 1.37, "HSE06": 1.56, "DD-RSH-CAM": 2.03}, {"member": "MgZnSe2 (P-4m2)", "r²SCAN+rVV10": 1.05, "HSE06": 1.18, "DD-RSH-CAM": 1.71}, {"member": "MgZnO2 (Pmc2_1)", "note": "It is (+2/0) in DD-RSH-CAM. A spread carrier makes it less sure in HSE06. None is counted, though there may be one, in r²SCAN.", "HSE06": 0.14, "DD-RSH-CAM": 0.77}, {"member": "MgAl2O4 (Fd-3m)", "r²SCAN": 2.16, "HSE06": 2.27, "DD-RSH-CAM": 3.07}, {"member": "MgF2 (P4_2/mnm)", "r²SCAN": 2.33, "HSE06": 2.34, "DD-RSH-CAM": 3.76}], "agreement": {"margin": 0.05, "all methods": {"on_each_member's_sign": {"agree": 7, "disagree": 0}, "on_each_pair's_order": {"agree": 21, "disagree": 0}}, "DD-RSH-CAM against HSE06": {"on_each_member's_sign": {"agree": 7, "disagree": 0}, "on_each_pair's_order": {"agree": 21, "disagree": 0}, "mean_difference": 0.683, "mean_absolute_difference_as_percent_of_the_mean_size": 50.9, "mean_absolute_difference_in_changes_between_members_as_percent_of_their_mean_size": 37.4}, "r²SCAN against HSE06": {"on_each_member's_sign": {"agree": 4, "disagree": 0}, "on_each_pair's_order": {"agree": 6, "disagree": 0}, "mean_difference": -0.1, "mean_absolute_difference_as_percent_of_the_mean_size": 6.1, "mean_absolute_difference_in_changes_between_members_as_percent_of_their_mean_size": 7.5}, "r²SCAN+rVV10 against HSE06": {"on_each_member's_sign": {"agree": 2, "disagree": 0}, "on_each_pair's_order": {"agree": 1, "disagree": 0}, "mean_difference": -0.16, "mean_absolute_difference_as_percent_of_the_mean_size": 11.7, "mean_absolute_difference_in_changes_between_members_as_percent_of_their_mean_size": 15.8}}}, {"quantity": "the acceptor level, at which it turns negative, in eV above the valence-band top", "methods_and_checks": ["Each member is one guest atom in a supercell at one k-point, corrected for the cell's size, and usually by a larger cell in r²SCAN, which in narrow gaps has four. With VASP its structures were searched for in PBEsol and relaxed in r²SCAN, with rVV10 where that is named. The hybrids HSE06 and DD-RSH-CAM, in our DFT code, start mainly from those and from each other's, and r²SCAN's levels are set against HSE06's band edges, so the three aren't independent. Spin–orbit coupling is left out. Where an element has several sites, members may be on different ones. A value that isn't settled is left out, and the members' own records have further doubts. On 104 measured levels r²SCAN was 14% of the gap off on average, which passed our mark. It missed on 3d metals on a site and in Ge. On 105 measured levels HSE06 was 13% of the gap off on average, which passed our mark. It missed on 3d metals on a site, on interstitials and in Ge. On 98 measured levels DD-RSH-CAM was 16% of the gap off on average, which passed our mark. It missed on 3d metals on a site, on interstitials, in Ge, on single acceptors, on interstitial hydrogen and on 3d metals. The tests of the method as it's run here weren't blind: the calculation, and our rules for which values count, were refined after results on those cases had been seen, though nothing was fitted to them. In earlier blind tests against measurement, all three passed our mark on hydrogen and missed it on single donors, and r²SCAN passed it on 3d metals and missed it on single acceptors. A level in the gap is never negative, so the tally of signs says nothing here."], "members": [{"member": "MgZn7Se8 (F-43m)", "note": "None was found in r²SCAN and HSE06.", "DD-RSH-CAM": 2.91}, {"member": "MgZn3Se4 (P-43m)", "r²SCAN": 2.58, "HSE06": 2.59, "DD-RSH-CAM": 2.95}, {"member": "Mg3CdTe4 (P-43m)", "r²SCAN+rVV10": 2.2, "HSE06": 2.17, "DD-RSH-CAM": 2.43}, {"member": "MgZnSe2 (P-4m2)", "r²SCAN+rVV10": 2.71, "HSE06": 2.76, "DD-RSH-CAM": 3.18}, {"member": "MgZnO2 (Pmc2_1)", "note": "None is counted, though there may be one, in each method."}, {"member": "MgAl2O4 (Fd-3m)", "r²SCAN": 6.21, "HSE06": 6.16, "DD-RSH-CAM": 7.6}, {"member": "MgF2 (P4_2/mnm)", "note": "It is (0/−2) in each method.", "r²SCAN": 9.31, "HSE06": 9.43, "DD-RSH-CAM": 12.95}], "agreement": {"margin": 0.05, "all methods": {"on_each_member's_sign": {"agree": 5, "disagree": 0}, "on_each_pair's_order": {"agree": 10, "disagree": 0}}, "HSE06 against DD-RSH-CAM": {"on_each_member's_sign": {"agree": 5, "disagree": 0}, "on_each_pair's_order": {"agree": 10, "disagree": 0}, "mean_difference": -1.2, "mean_absolute_difference_as_percent_of_the_mean_size": 20.6, "mean_absolute_difference_in_changes_between_members_as_percent_of_their_mean_size": 29.6}, "r²SCAN against DD-RSH-CAM": {"on_each_member's_sign": {"agree": 3, "disagree": 0}, "on_each_pair's_order": {"agree": 3, "disagree": 0}, "mean_difference": -1.8, "mean_absolute_difference_as_percent_of_the_mean_size": 23.0, "mean_absolute_difference_in_changes_between_members_as_percent_of_their_mean_size": 32.7}, "r²SCAN+rVV10 against DD-RSH-CAM": {"on_each_member's_sign": {"agree": 2, "disagree": 0}, "on_each_pair's_order": {"agree": 1, "disagree": 0}, "mean_difference": -0.35, "mean_absolute_difference_as_percent_of_the_mean_size": 12.5, "mean_absolute_difference_in_changes_between_members_as_percent_of_their_mean_size": 32.0}}}, {"quantity": "formation energy from the elements at 0 K, with the Fermi level in mid-gap, in eV", "methods_and_checks": ["The guest comes from its element at 0 K, and any atom that it replaces returns to its own, so no compound limits their chemical potentials. The Fermi level is in the middle of HSE06's gap, and each method has its own lowest charge there. The elements have r²SCAN's structures and magnetic orders in each method, but for weak moments and moves worth under 0.05 eV, and any change that r²SCAN found in a larger supercell is added in each. Unless it's noted otherwise, the r²SCAN and rev-vdW-DF2 values are VASP's, shifted by our DFT code's difference from it on single points in r²SCAN. The HSE06 value comes from the same code and supercells as its levels, with no dispersion forces. The rev-vdW-DF2 value comes from single points in VASP on r²SCAN's structures and spins, at each charge within 0.5 eV of the lowest in r²SCAN. HSE06's and rev-vdW-DF2's formation energies haven't been checked against measurements."], "members": [{"member": "MgZn7Se8 (F-43m)", "note": "The charge in mid-gap is +1 in r²SCAN, +1 in HSE06, +2 in rev-vdW-DF2. HSE06's value rests on elemental Mo, and a hybrid is poorly suited to a metal with partly filled d bands.", "r²SCAN": 4.11, "HSE06": 3.93, "rev-vdW-DF2": 4.41}, {"member": "MgZn3Se4 (P-43m)", "note": "The charge in mid-gap is +1 in r²SCAN, +1 in HSE06, +2 in rev-vdW-DF2. HSE06's value rests on elemental Mo, and a hybrid is poorly suited to a metal with partly filled d bands.", "r²SCAN": 4.11, "HSE06": 3.91, "rev-vdW-DF2": 4.4}, {"member": "Mg3CdTe4 (P-43m)", "note": "The charge in mid-gap is +1 in r²SCAN+rVV10, 0 in HSE06, +1 in rev-vdW-DF2. HSE06's value rests on elemental Mo, and a hybrid is poorly suited to a metal with partly filled d bands.", "r²SCAN+rVV10": 4.29, "HSE06": 3.86, "rev-vdW-DF2": 4.59}, {"member": "MgZnSe2 (P-4m2)", "note": "HSE06's value rests on elemental Mo, and a hybrid is poorly suited to a metal with partly filled d bands.", "r²SCAN+rVV10": 4.19, "HSE06": 3.89, "rev-vdW-DF2": 4.43}, {"member": "MgZnO2 (Pmc2_1)", "note": "HSE06's value rests on elemental Mo, and a hybrid is poorly suited to a metal with partly filled d bands. The shift of VASP's values is 0.21 eV downwards.", "r²SCAN": 2.6, "HSE06": 2.44, "rev-vdW-DF2": 2.96}, {"member": "MgAl2O4 (Fd-3m)", "note": "HSE06's value rests on elemental Mo, and a hybrid is poorly suited to a metal with partly filled d bands.", "r²SCAN": 5.37, "HSE06": 5.31, "rev-vdW-DF2": 5.75}, {"member": "MgF2 (P4_2/mnm)", "note": "HSE06's value rests on elemental Mo, and a hybrid is poorly suited to a metal with partly filled d bands. The shift of VASP's values is 0.21 eV downwards.", "r²SCAN": 4.74, "HSE06": 4.43, "rev-vdW-DF2": 5.46}], "agreement": {"margin": 0.1, "all methods": {"on_each_member's_sign": {"agree": 7, "disagree": 0}, "on_each_pair's_order": {"agree": 15, "disagree": 0, "too_close_to_tell": 6}}, "rev-vdW-DF2 against HSE06": {"on_each_member's_sign": {"agree": 7, "disagree": 0}, "on_each_pair's_order": {"agree": 15, "disagree": 0, "too_close_to_tell": 6}, "mean_difference": 0.604, "mean_absolute_difference_as_percent_of_the_mean_size": 15.2, "mean_absolute_difference_in_changes_between_members_as_percent_of_their_mean_size": 23.7}, "r²SCAN against HSE06": {"on_each_member's_sign": {"agree": 5, "disagree": 0}, "on_each_pair's_order": {"agree": 9, "disagree": 0, "too_close_to_tell": 1}, "mean_difference": 0.182, "mean_absolute_difference_as_percent_of_the_mean_size": 4.5, "mean_absolute_difference_in_changes_between_members_as_percent_of_their_mean_size": 8.6}, "r²SCAN+rVV10 against HSE06": {"on_each_member's_sign": {"agree": 2, "disagree": 0}, "on_each_pair's_order": {"agree": 0, "disagree": 0, "too_close_to_tell": 1}, "mean_difference": 0.365, "mean_absolute_difference_as_percent_of_the_mean_size": 9.4, "mean_absolute_difference_in_changes_between_members_as_percent_of_their_mean_size": null}}}]}